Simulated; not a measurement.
{"material": "amorphous Si₀.₆Al₀.₄O₁.₅₄N₀.₁₇ on GaN", "family": "amorphous insulators on GaN and silicon carbide", "design": {"channel": "GaN", "host": "Si", "guest": "Al", "share": 0.4, "nitrogen": 0.1}, "what": "one cell of amorphous Si₀.₆Al₀.₄O₁.₅₄N₀.₁₇", "formula": "Al18N8O69Si27", "method": "Quenched from the melt with the learned potential PET-MAD, which also gave the vibrations, and relaxed with its cell in r²SCAN (our DFT code). The gap with vibrations is from one snapshot, so its difference from the gap at rest is noisy. A gap is at Γ. It passes over one filled level for every 20 anions, and up to as many empty ones that are spread over fewer than ten atoms. The optical permittivity is from r²SCAN in VASP.", "check_against_measurements": {"summary": "Barriers for holes were compared with 18 photoemission values from three groups, mostly of simple oxides on GaN. A change of insulator within one group's values was 0.63 eV off, against 1.03 eV for predicting no change, but among the metal oxides alone it was hardly better than predicting no change. Barriers for electrons failed the same check (1.6 eV off, no better than no change), and oxynitrides, the interface's own dipole and the other properties are unchecked.", "properties": {"barrier for holes": {"bar": "missed, with an error in a change of 0.63 eV, where 0.5 was allowed and predicting no change gives 1.03", "least_change_taken_as_resolved": "0.65 eV"}}, "failed": {"barrier for electrons": "an error in a change of 1.63 eV, against a bar of 0.50 and 1.60 for predicting no change"}}, "known_limit": "Against 12 measured cases on GaN and SiC, ten of this method's conduction edges were within about 0.8 eV, as often high as low. MgO's was about 3 eV too low, and that of an oxide of Al and Ti 1.5 eV too high. So a change in the barrier for electrons between insulators was no better than predicting none.", "caveats": ["By our own rule, a cell is partly crystallised if its cations' strongest Bragg peak is over half a perfect crystal's. Glassy ones have 0.15 to 0.4 of it, and some lie between.", "The hybrid's gaps of these glasses can miss those of real films by about 2 eV either way. Silica's is 9.9 eV against a measured 8.9 (Afanas'ev and Stesmans, 2000), and MgO's barriers on GaN are 2.3 eV for holes and 0.1 for electrons, against a measured 1.2 and 2.8 (Supardan and colleagues, 2019)."], "quench_ps": 13.8, "partly_crystallised": false, "density_g_cm3": 2.395, "optical_permittivity_zz": 2.372, "gap_ev": {"r2scan": 4.709, "hse06": 5.698, "dielectric_dependent_pbe0": 8.061, "dielectric_dependent_pbe0_with_vibrations": 7.847}, "cations": {"Al": {"anions_around": 4.222, "median_bond_angstrom": 1.822}, "Si": {"anions_around": 4.037, "median_bond_angstrom": 1.625}}, "largest_force_left_ev_angstrom": 0.025, "structure_from_learned_potential": {"lattice_angstrom": [[12.031, 0.0, 0.0], [0.0, 12.031, 0.0], [0.0, 0.0, 12.031]], "sites_fractional": [["Al", 0.0051, 0.8765, 0.9773], ["O", 0.8329, 0.9924, 0.5977], ["O", 0.2897, 0.313, 0.8525], ["O", 0.7959, 0.826, 0.1887], ["Si", 0.5872, 0.9558, 0.9937], ["Al", 0.7104, 0.5134, 0.055], ["O", 0.1823, 0.6941, 0.7533], ["Si", 0.8853, 0.8853, 0.5204], ["Si", 0.0315, 0.0174, 0.2037], ["Si", 0.0983, 0.9764, 0.5841], ["Si", 0.6565, 0.8229, 0.1924], ["O", 0.0415, 0.0976, 0.3344], ["O", 0.2157, 0.0016, 0.5269], ["O", 0.922, 0.2885, 0.3359], ["O", 0.5818, 0.7283, 0.8234], ["Si", 0.5686, 0.3633, 0.9466], ["Si", 0.8079, 0.9371, 0.8657], ["O", 0.419, 0.0784, 0.5482], ["Al", 0.472, 0.1772, 0.0726], ["Si", 0.2585, 0.4488, 0.8169], ["N", 0.1233, 0.4964, 0.8309], ["Si", 0.0607, 0.7678, 0.1992], ["O", 0.9957, 0.7717, 0.0792], ["O", 0.1849, 0.7229, 0.1779], ["O", 0.9871, 0.6765, 0.2627], ["O", 0.0441, 0.0853, 0.6392], ["O", 0.8905, 0.0419, 0.2235], ["O", 0.1387, 0.3673, 0.0124], ["O", 0.5152, 0.4029, 0.83], ["N", 0.1595, 0.0822, 0.1742], ["O", 0.488, 0.2631, 0.4628], ["O", 0.0535, 0.5689, 0.6204], ["O", 0.5185, 0.2683, 0.1661], ["Si", 0.8566, 0.7339, 0.717], ["O", 0.484, 0.4525, 0.545], ["O", 0.1391, 0.3181, 0.2969], ["O", 0.7625, 0.638, 0.7192], ["O", 0.693, 0.9893, 0.9134], ["O", 0.8159, 0.8758, 0.4101], ["Al", 0.9128, 0.0841, 0.6937], ["Si", 0.8062, 0.3347, 0.6556], ["O", 0.6864, 0.5814, 0.922], ["O", 0.5057, 0.2383, 0.9395], ["Si", 0.0778, 0.6088, 0.7469], ["Si", 0.2213, 0.0754, 0.0511], ["Si", 0.0647, 0.4698, 0.9655], ["O", 0.464, 0.6674, 0.9962], ["Al", 0.4181, 0.2216, 0.8171], ["Al", 0.2394, 0.3427, 0.5961], ["Si", 0.6662, 0.5901, 0.3006], ["O", 0.8159, 0.3345, 0.7862], ["O", 0.6236, 0.1278, 0.5804], ["O", 0.7969, 0.844, 0.7687], ["O", 0.1139, 0.8804, 0.6756], ["Al", 0.904, 0.1491, 0.3297], ["O", 0.2995, 0.8787, 0.7947], ["O", 0.3148, 0.1817, 0.0494], ["Si", 0.8985, 0.5808, 0.229], ["Al", 0.26, 0.4174, 0.3207], ["O", 0.8351, 0.1995, 0.6226], ["O", 0.1018, 0.5685, 0.0532], ["O", 0.965, 0.6799, 0.7819], ["O", 0.483, 0.4436, 0.034], ["Al", 0.9792, 0.1114, 0.9537], ["Al", 0.479, 0.4246, 0.6933], ["O", 0.0321, 0.4573, 0.4302], ["Al", 0.8386, 0.3399, 0.9303], ["Si", 0.1954, 0.5903, 0.149], ["N", 0.4813, 0.8968, 0.9176], ["O", 0.9629, 0.4628, 0.2222], ["O", 0.317, 0.4368, 0.6927], ["O", 0.6289, 0.5619, 0.4268], ["Si", 0.6531, 0.6163, 0.7962], ["O", 0.8586, 0.8498, 0.9611], ["Si", 0.2915, 0.1114, 0.5173], ["O", 0.0558, 0.8911, 0.2472], ["Si", 0.1769, 0.827, 0.7792], ["Al", 0.8462, 0.7558, 0.0746], ["N", 0.4135, 0.4216, 0.3062], ["O", 0.292, 0.3911, 0.4681], ["O", 0.2645, 0.2047, 0.6098], ["O", 0.1019, 0.3601, 0.6142], ["O", 0.3175, 0.5588, 0.1036], ["Si", 0.5348, 0.7679, 0.9443], ["O", 0.8945, 0.4165, 0.5949], ["Al", 0.5193, 0.4071, 0.1957], ["Al", 0.7542, 0.1049, 0.5356], ["O", 0.9342, 0.4528, 0.9558], ["Al", 0.6277, 0.5009, 0.5545], ["N", 0.9083, 0.0328, 0.8383], ["Al", 0.7817, 0.9614, 0.299], ["O", 0.8021, 0.5886, 0.3185], ["O", 0.9108, 0.2281, 0.9844], ["O", 0.582, 0.547, 0.6961], ["O", 0.833, 0.6091, 0.1049], ["Si", 0.4023, 0.5509, 0.0028], ["O", 0.4731, 0.2591, 0.6825], ["O", 0.185, 0.5235, 0.263], ["Si", 0.0134, 0.3829, 0.3194], ["O", 0.2826, 0.9705, 0.9967], ["O", 0.7855, 0.0967, 0.3945], ["O", 0.5374, 0.0513, 0.0686], ["O", 0.2762, 0.1592, 0.3925], ["Si", 0.0191, 0.4502, 0.5649], ["O", 0.1364, 0.1359, 0.9535], ["O", 0.3383, 0.5284, 0.888], ["O", 0.6214, 0.7153, 0.2645], ["Al", 0.1674, 0.1663, 0.3021], ["O", 0.6439, 0.941, 0.2541], ["O", 0.378, 0.0848, 0.8343], ["Al", 0.2143, 0.2606, 0.966], ["O", 0.0119, 0.9222, 0.4955], ["O", 0.8852, 0.7709, 0.5917], ["O", 0.6908, 0.377, 0.5998], ["Si", 0.5042, 0.18, 0.5686], ["O", 0.0051, 0.0, 0.0559], ["Si", 0.3614, 0.9601, 0.882], ["Si", 0.4306, 0.3824, 0.4383], ["N", 0.6209, 0.8231, 0.0513], ["O", 0.1082, 0.8503, 0.8896], ["N", 0.6984, 0.3735, 0.9898], ["N", 0.6352, 0.5055, 0.1921]]}, "structure_after_r2scan": {"lattice_angstrom": [[11.933, 0.228, -0.343], [0.228, 12.097, -0.105], [-0.343, -0.105, 11.827]], "sites_fractional": [["Al", 0.0051, 0.8684, 0.9878], ["O", 0.8464, 0.9965, 0.592], ["O", 0.2837, 0.3122, 0.8534], ["O", 0.7977, 0.8328, 0.1935], ["Si", 0.595, 0.9534, 0.9838], ["Al", 0.7075, 0.5172, 0.0532], ["O", 0.18, 0.6882, 0.754], ["Si", 0.8982, 0.8872, 0.517], ["Si", 0.0328, 0.0187, 0.2066], ["Si", 0.1047, 0.9727, 0.6051], ["Si", 0.6581, 0.8254, 0.1944], ["O", 0.0336, 0.1029, 0.3339], ["O", 0.2325, 0.9896, 0.574], ["O", 0.9115, 0.2943, 0.3149], ["O", 0.5771, 0.7269, 0.8126], ["Si", 0.5625, 0.3632, 0.9453], ["Si", 0.8086, 0.9429, 0.8544], ["O", 0.4291, 0.0757, 0.5656], ["Al", 0.4803, 0.1789, 0.0629], ["Si", 0.2557, 0.4464, 0.8161], ["N", 0.1173, 0.4908, 0.8261], ["Si", 0.0507, 0.7686, 0.211], ["O", 0.9803, 0.7697, 0.0884], ["O", 0.1769, 0.7252, 0.1894], ["O", 0.984, 0.6798, 0.2776], ["O", 0.0537, 0.0892, 0.6493], ["O", 0.8854, 0.0452, 0.2108], ["O", 0.1429, 0.3714, 0.0174], ["O", 0.513, 0.4228, 0.8329], ["N", 0.1652, 0.0791, 0.1866], ["O", 0.4891, 0.2492, 0.4594], ["O", 0.0568, 0.5639, 0.6136], ["O", 0.5359, 0.2683, 0.1579], ["Si", 0.8542, 0.7365, 0.706], ["O", 0.4829, 0.4447, 0.5395], ["O", 0.1334, 0.3164, 0.2947], ["O", 0.7582, 0.6456, 0.7068], ["O", 0.6883, 0.9888, 0.897], ["O", 0.8267, 0.8859, 0.4023], ["Al", 0.9197, 0.0895, 0.694], ["Si", 0.8106, 0.3345, 0.6505], ["O", 0.6968, 0.5863, 0.9161], ["O", 0.4962, 0.2424, 0.9263], ["Si", 0.0755, 0.6053, 0.7438], ["Si", 0.226, 0.0779, 0.0629], ["Si", 0.0636, 0.4714, 0.9628], ["O", 0.4747, 0.6635, 0.9913], ["Al", 0.3964, 0.2118, 0.7955], ["Al", 0.2437, 0.3347, 0.5936], ["Si", 0.664, 0.5929, 0.2996], ["O", 0.8142, 0.3309, 0.7836], ["O", 0.6366, 0.122, 0.5824], ["O", 0.7968, 0.85, 0.7547], ["O", 0.0947, 0.8828, 0.7024], ["Al", 0.8934, 0.1565, 0.314], ["O", 0.2924, 0.8708, 0.8045], ["O", 0.319, 0.1819, 0.0586], ["Si", 0.8937, 0.5899, 0.2326], ["Al", 0.2563, 0.4111, 0.3131], ["O", 0.8451, 0.2025, 0.613], ["O", 0.1033, 0.5763, 0.0438], ["O", 0.9627, 0.6783, 0.7773], ["O", 0.4743, 0.4411, 0.0366], ["Al", 0.9796, 0.112, 0.9577], ["Al", 0.4812, 0.4242, 0.6915], ["O", 0.0197, 0.4566, 0.4239], ["Al", 0.8366, 0.3422, 0.9316], ["Si", 0.1963, 0.5974, 0.1473], ["N", 0.4812, 0.8918, 0.9203], ["O", 0.9584, 0.471, 0.2123], ["O", 0.3153, 0.4329, 0.6918], ["O", 0.6222, 0.5654, 0.4233], ["Si", 0.6565, 0.6175, 0.7876], ["O", 0.858, 0.8571, 0.9549], ["Si", 0.2953, 0.1019, 0.5526], ["O", 0.0523, 0.894, 0.2561], ["Si", 0.1715, 0.8165, 0.7959], ["Al", 0.8234, 0.7653, 0.065], ["N", 0.4103, 0.4087, 0.2993], ["O", 0.293, 0.3759, 0.4633], ["O", 0.2833, 0.2034, 0.6491], ["O", 0.1039, 0.3484, 0.5992], ["O", 0.3232, 0.5815, 0.1075], ["Si", 0.5393, 0.7627, 0.9383], ["O", 0.8972, 0.4189, 0.6013], ["Al", 0.5206, 0.4057, 0.1925], ["Al", 0.7624, 0.107, 0.5258], ["O", 0.9324, 0.4536, 0.9533], ["Al", 0.6245, 0.4976, 0.5476], ["N", 0.906, 0.0379, 0.8367], ["Al", 0.7832, 0.9669, 0.2883], ["O", 0.8015, 0.591, 0.3247], ["O", 0.9123, 0.2306, 0.9914], ["O", 0.5862, 0.5418, 0.689], ["O", 0.8215, 0.6194, 0.1081], ["Si", 0.4015, 0.5567, 0.0049], ["O", 0.486, 0.2606, 0.6844], ["O", 0.1854, 0.5208, 0.254], ["Si", 0.0048, 0.3841, 0.3086], ["O", 0.2876, 0.973, 0.0053], ["O", 0.7819, 0.1043, 0.3821], ["O", 0.5511, 0.0533, 0.0584], ["O", 0.2524, 0.1538, 0.4331], ["Si", 0.0179, 0.4461, 0.56], ["O", 0.136, 0.1387, 0.9616], ["O", 0.3276, 0.5328, 0.8906], ["O", 0.6215, 0.7205, 0.2619], ["Al", 0.1619, 0.1659, 0.3159], ["O", 0.6384, 0.9449, 0.2516], ["O", 0.3698, 0.0786, 0.8355], ["Al", 0.2156, 0.261, 0.9696], ["O", 0.0277, 0.9187, 0.5022], ["O", 0.8898, 0.7714, 0.5826], ["O", 0.6944, 0.3724, 0.5833], ["Si", 0.5152, 0.1766, 0.5726], ["O", 0.0117, 0.9985, 0.0573], ["Si", 0.3572, 0.9575, 0.8876], ["Si", 0.4306, 0.3693, 0.4329], ["N", 0.6423, 0.8167, 0.0416], ["O", 0.1144, 0.8285, 0.9137], ["N", 0.6961, 0.3764, 0.9891], ["N", 0.6311, 0.5083, 0.1891]]}, "run_times": ["r²SCAN and HSE06 on the channel's crystal in our DFT code (4 atoms): 11 s on 16 vCPUs (Intel Xeon).", "melt, quench and vibrations of the glass with PET-MAD, 6 runs (122 atoms): 3,260 to 3,949 s each on 4 vCPUs (AMD EPYC).", "r²SCAN relaxation of the glass in our DFT code, 6 runs (122 atoms): 110 to 464 s each on 16 vCPUs (AMD EPYC, Intel Xeon).", "levels of the glass in our DFT code, once with HSE06 and twice with dielectric-dependent PBE0, 6 runs (122 atoms): 209 to 330 s each on 16 vCPUs (AMD EPYC, Intel Xeon).", "melt and quench of the insulator on the channel with PET-MAD, 10 runs (304 atoms): 671 to 2,157 s each on 16 vCPUs (AMD EPYC, Intel Xeon).", "r²SCAN relaxation of the stack in our DFT code, 10 runs (394 atoms): 447 to 1,573 s each on 16 vCPUs (AMD EPYC, Intel Xeon)."]}